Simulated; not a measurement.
{"formula": "Ca3Pd9B2Bi", "space_group": "P-3m1", "property": "orbital make-up of the electronic states", "method": {"name": "r²SCAN, with Löwdin's projections of the states", "program": "our DFT code", "known_error": "In our tests on 61 crystals, our DFT code and VASP agreed within 0.05 eV on a centre and 1 point on a share nine times in ten, but another choice of orbitals often changes a share by 10 to 60% of itself, and typically moves a centre by 0.1 eV, or by 0.3 for an early metal's d and 0.7 for a metal's p."}, "notes": ["Our DFT code projects the states on free atoms' orbitals, made orthogonal by Löwdin's method, and our own script averages over energy, so counts and shares are approximate.", "A shell's centre is the mean energy of the middle 80% of its filled states, over all its element's atoms, and its marks are the means around their 10% and 90% points. Its count includes its share of the bonds, so a formally empty shell has one too.", "Energies are from the Fermi level, and states are counted down to −12 eV, or −17 for B 2p, Bi 6s and Bi 6p. A shell may have gaps between its marks, so its centre is a mean and needn't be a level. Weight in a distant band can pull a mark far out, and the centre too.", "Densities of states are of both spins, and are converged to about 5%, except beside narrow peaks and in dips. Those at the Fermi level are averaged over about 0.1 eV, so beside a steep edge they take in its tail.", "The rest of the states lies in shells that aren't named, such as most elements' outer s, or in no orbital, as between the atoms. Most metals' empty p shells aren't projected on, so their neighbours' counts and shares take in part of that weight.", "The empty d shell of Ca is projected on for the shares, and not for the counts.", "The d shell of Ca is wide enough to take in part of the neighbours' states, so its weight at the Fermi level can be too high.", "These states are calculated without spin–orbit coupling, which would split Bi 6p."], "structure": {"cell": {"a": 5.854, "c": 9.217}, "sites": [["Ca", "1a", 0, 0, 0], ["Ca", "2d", "1/3", "2/3", 0.3485], ["Pd", "3e", 0.5, 0, 0], ["Pd", "6i", 0.1658, 0.8342, 0.7365], ["B", "2d", "1/3", "2/3", 0.8604], ["Bi", "1b", 0, 0, 0.5]], "relaxed_in": "r²SCAN", "starting_structure": "a calculated one from the Alexandria database"}, "values": {"filled_shells": {"Pd 4d": {"electrons_per_atom": 9.4, "centre_eV": -3.09, "lower_mark_eV": -5.0, "upper_mark_eV": -1.7}, "B 2p": {"electrons_per_atom": 2.4, "centre_eV": -4.53, "lower_mark_eV": -6.3, "upper_mark_eV": -0.8}, "Bi 6s": {"electrons_per_atom": 1.7, "centre_eV": -11.62, "lower_mark_eV": -11.8, "upper_mark_eV": -7.5}, "Bi 6p": {"electrons_per_atom": 3.9, "centre_eV": -2.99, "lower_mark_eV": -5.3, "upper_mark_eV": -0.4}}, "states_at_the_fermi_level_per_eV_per_atom": 0.16, "mean_states_per_eV_per_atom_in_ranges_from_the_fermi_level": {"−1.5 to 0 eV": 0.43, "−0.3 to 0 eV": 0.33, "0 to 0.3 eV": 0.15, "0 to 1.5 eV": 0.33}, "shares_at_the_fermi_level_percent": {"Pd 4d": 31, "B 2p": 14, "Ca 3d": 12, "Bi 6p": 8, "the rest": 34}, "states_at_the_fermi_level_per_eV_per_atom_of_its_element": {"Ca 3d": 0.093, "Pd 4d": 0.082, "B 2p": 0.17, "Bi 6s": 0.009, "Bi 6p": 0.2}}, "ground_state": {"method": "r²SCAN", "program": "our DFT code", "energy_above_hull_meV_per_atom": 78, "magnetic_order": "none"}, "notes_on_the_results": {"notes": ["Within 1.5 eV of the Fermi level the density of states, per eV and atom and averaged over about 0.1 eV, is highest (0.88) at −1.40 eV. Within 1.5 eV of the Fermi level it is lowest (0.15) at +0.15 eV."]}, "run_times": {"this_property": ["Our DFT code, r²SCAN single point with density of states, 2 runs (15 atoms, 196 k-points, 1,183-point k-mesh for the density of states): 40 to 58 s each on 16 vCPUs (Intel Xeon).", "Of these, the runs added for the analysis of the shells (methods run: r²SCAN) used 11 vCPU-minutes.", "Of these, the runs added for the analysis of the Fermi level (methods run: r²SCAN) used 15 vCPU-minutes.", "A calculation may also rest on runs that weren't added for it."]}}